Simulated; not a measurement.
{"formula": "K3PbCd2F9", "space_group": "P-3m1", "property": "spin–orbit splittings at the band edges", "method": {"name": "r²SCAN with spin–orbit coupling", "program": "dft", "known_error": "In our tests on 11 semiconductors with no atom heavier than tellurium, r²SCAN's split-off energies were typically 5% under the measured ones (in Carrier and Wei, arXiv:cond-mat/0403409), while its gaps are usually too narrow, and its spin splittings have had only one test against measurement (Sakano et al., arXiv:1205.3005)."}, "notes": ["The bands, and so the gap, were made self-consistent with spin–orbit coupling, with no atom moved.", "The crystal has an inversion, which with time reversal keeps every level twofold, so no band's spins are split.", "The remaining notes are on the crystal's structure and ground state.", "Without spin–orbit coupling, the gap in r²SCAN of a halide of Tl or Pb is typically about 10% too narrow.", "With spin–orbit coupling a gap in r²SCAN is usually too narrow, so it needn't be nearer the real one than the gap without."], "values": {"r²SCAN_gap_without_the_coupling_eV": 3.76, "r²SCAN_gap_with_the_coupling_eV": 3.65, "valence_top_at": "H", "conduction_bottom_at": "A", "valence_spin_splitting_meV": 0, "valence_spin_splitting_coefficient_α_eV_Å": 0, "conduction_spin_splitting_meV": 0, "conduction_spin_splitting_coefficient_α_eV_Å": 0}, "structure": {"cell": {"a": 6.235, "c": 8.236}, "sites": [["K", "1a", 0, 0, 0], ["K", "2d", "1/3", "2/3", 0.2591], ["Pb", "1b", 0, 0, 0.5], ["Cd", "2d", "1/3", "2/3", 0.8384], ["F", "3e", 0.5, 0, 0], ["F", "6i", 0.1624, 0.8376, 0.6987]], "relaxed_in": "r²SCAN", "starting_structure": "a calculated one from the Alexandria database"}, "ground_state": {"method": "r²SCAN", "program": "dft", "energy_above_hull_meV_per_atom": 53, "magnetic_order": "none"}, "notes_on_the_results": {"notes": ["Without the coupling, neither edge is a threefold level that lies clear of the other bands, so no split-off energy is given."]}, "run_times": {"this_property": ["r²SCAN+SOC single point with band energies (15 atoms, 36 k-points, with a search for the band edges over many further k-points): 21 s on 16 vCPUs (Intel Xeon)."]}}